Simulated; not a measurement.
{"formula": "Ca2MgPd4Ga3", "space_group": "P-4m2", "property": "relaxed structure and formation energy", "method": {"name": "r²SCAN", "program": "dft", "known_error": "On alloys and other crystals with few anions or none in our tests, it missed measured formation enthalpies by 0.05 eV per atom and volumes by 1.5% on average. Its competing phases and elements may have used any of our builds. Put on one zero, their energies agreed within 0.13 meV per atom in nine of ten, but about one magnetic run in fifty ended in another state."}, "notes": ["A learned potential took the relaxation's first steps, and DFT finished it. No distortion of lower symmetry was looked for, except any that an order of spins or orbitals brings, so the crystal may be unstable against one.", "The hull is built from a list of measured and predicted phases of these elements, in the same method. Most of those were relaxed by a learned potential and then loosely by DFT, which in a few left the potential's cell as it was.", "In our tests the cohesive energies of 22 transition metals missed by 0.4 eV per atom on average, and a compound carries its elements' errors in proportion.", "The states at the Fermi level are averaged over about 0.1 eV.", "A label such as Pd1 counts that element's sites, in the structure's order.", "Our list of phases has no other structure of this formula, so none was compared."], "values": {"formation_energy_eV_per_atom": -0.748, "energy_above_hull_meV_per_atom": 16, "cohesive_energy_eV_per_atom": 3.83, "band_gap_eV": 0.0, "states_at_fermi_level_per_eV_per_atom": 0.41, "unenhanced_sommerfeld_coefficient_mJ_per_K2_per_mol_of_atoms": 0.96, "density_g_per_cm3": 6.46, "volume_Å3_per_atom": 18.99, "magnetic_order": "none", "dimensions_of_bonding": 3, "is_polar": false, "nearest_neighbours_Å": {"Pd–Ga": 2.5, "Mg–Pd": 2.63, "Ca–Pd": 3.15}, "neighbours": {"Ca": "8 Pd (4 at 3.15 and 4 at 3.43 Å), 6 Ga (4 at 3.19 and 2 at 3.51 Å) and 2 Mg at 3.51 Å", "Mg": "4 Pd at 2.63 Å, 4 Ga at 2.92 Å and 4 Ca at 3.51 Å [distorted cuboctahedron]", "Pd1 and Pd2": "4 Ga at 2.52 Å, 4 Pd at 2.92 Å and 4 Ca at 3.43 Å [distorted cuboctahedron]", "Pd3": "3 Ga (1 at 2.50 and 2 at 2.63 Å), 2 Mg at 2.63 Å and 4 Ca at 3.15 Å", "Ga1": "4 Pd at 2.63 Å, 4 Mg at 2.92 Å and 4 Ca at 3.51 Å [distorted cuboctahedron]", "Ga2": "5 Pd (1 at 2.50 and 4 at 2.52 Å) and 4 Ca at 3.19 Å"}, "lowest_mixture_of_other_formulas": [{"formula": "CaPd3Ga2", "space_group": "Imma", "share_of_atoms": 0.4, "formation_energy_eV_per_atom": -0.818, "structure_is_from": "our own calculations"}, {"formula": "MgPd", "space_group": "Pm-3m", "share_of_atoms": 0.2, "formation_energy_eV_per_atom": -0.717, "structure_is_from": "the Materials Project"}, {"formula": "Ca2PdGa3", "space_group": "Cm", "share_of_atoms": 0.2, "formation_energy_eV_per_atom": -0.694, "structure_is_from": "Alexandria"}, {"formula": "CaPdGa", "space_group": "Pnma", "share_of_atoms": 0.2, "formation_energy_eV_per_atom": -0.773, "structure_is_by_analogy": true}], "energy_above_that_mixture_meV_per_atom": 16}, "structure": {"cell": {"a": 4.123, "c": 11.171}, "sites": [["Ca", "2g", 0, 0.5, 0.2541], ["Mg", "1a", 0, 0, 0], ["Pd", "1c", 0.5, 0.5, 0.5], ["Pd", "1d", 0, 0, 0.5], ["Pd", "2g", 0, 0.5, 0.8538], ["Ga", "1b", 0.5, 0.5, 0], ["Ga", "2g", 0, 0.5, 0.6297]], "relaxed_in": "r²SCAN", "before_relaxation": {"source": "a calculated one from the Alexandria database", "space_group": "P-4m2", "cell": {"a": 4.176, "c": 11.201}, "sites": [["Ca", "2g", 0, 0.5, 0.2558], ["Mg", "1a", 0, 0, 0], ["Pd", "1c", 0.5, 0.5, 0.5], ["Pd", "1d", 0, 0, 0.5], ["Pd", "2g", 0, 0.5, 0.8541], ["Ga", "1b", 0.5, 0.5, 0], ["Ga", "2g", 0, 0.5, 0.6296]]}}, "notes_on_the_results": {"notes": ["The formation energy is relative to fcc Ca, hcp Mg, fcc Pd (ferromagnetic in r²SCAN, unlike the real metal; the moments lower that metal by about 10 meV per Pd atom) and α-Ga.", "No lower state came from starting with parallel spins."]}, "run_times": {"relaxation_and_ground_state": ["The learned potential PET-MAD, first guess at the structure, which DFT may not use (10 atoms): 17 s on 4 vCPUs (AMD EPYC).", "r²SCAN single point, 5 runs (10 atoms): from 12 s (196 k-points, light settings) to 23 s (432 k-points) on 4 vCPUs (AMD EPYC), summing to 90 s.", "r²SCAN relaxation (10 atoms, 196 k-points, 7 steps): 33 s on 4 vCPUs (AMD EPYC).", "r²SCAN relaxation (10 atoms, 432 k-points, 5 steps): 14 s on 16 vCPUs (AMD EPYC).", "r²SCAN single point with band energies (10 atoms, 256 k-points, bands at 115 k-points): 19 s on 16 vCPUs (Intel Xeon).", "Together these used 18 vCPU-minutes."]}}